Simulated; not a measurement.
{"formula": "Ca2NiIr3Sn4", "space_group": "P-4m2", "property": "electric field gradients and quadrupole couplings", "method": {"name": "r²SCAN", "program": "our DFT code", "known_error": "These runs use our DFT code's usual PAW data, as the ground state did."}, "notes": ["The gradients are for atoms at rest. Vzz is the tensor's principal value of largest size. A coupling is the size of eQVzz/h, for the isotope's tabulated quadrupole moment Q (Stone, IAEA, INDC(NDS)-0833, 2021). A site's number counts its element's sites in the structure's order.", "Spin–orbit coupling is left out, which can move the gradients at and beside Ir and Sn. In our tests it moved some heavy elements' by next to nothing, and Bi's in Bi₂Se₃ by over half.", "The gradients are those of the magnetic state, whose order, uneven filling of the orbitals or slight distortion can give a site a gradient or an asymmetry that the structure's symmetry forbids. Where it makes a site's atoms differ, the largest is given. An NQR line leaves out the hyperfine field of that order, which would split it."], "caution": "Some of these results are doubtful; see the notes after them.", "values": {"sites": {"Ca": {"Vzz_1e21_V_per_m2": 1.3, "asymmetry": 0.31, "isotope": "43Ca", "quadrupole_coupling_size_MHz": 1.28, "highest_NQR_line_MHz": 0.271}, "Ni": {"Vzz_1e21_V_per_m2": -2.73, "asymmetry": 0.0, "isotope": "61Ni", "quadrupole_coupling_size_MHz": 10.7, "highest_NQR_line_MHz": 5.34}, "Ir1": {"Vzz_1e21_V_per_m2": 1.86, "asymmetry": 0.0, "Vzz_axis": "along c", "isotope": "191Ir", "quadrupole_coupling_size_MHz": 36.6, "highest_NQR_line_MHz": 18.3}, "Ir2": {"Vzz_1e21_V_per_m2": -9.21, "asymmetry": 0.05, "Vzz_axis": "along c (towards a neighbouring Sn)", "isotope": "191Ir", "quadrupole_coupling_size_MHz": 182, "highest_NQR_line_MHz": 90.9}, "Sn1": {"Vzz_1e21_V_per_m2": -8.26, "asymmetry": 0.0}, "Sn2": {"Vzz_1e21_V_per_m2": -7.89, "asymmetry": 0.0}, "Sn3": {"Vzz_1e21_V_per_m2": 9.93, "asymmetry": 0.54}}}, "structure": {"cell": {"a": 4.412, "c": 10.904}, "sites": [["Ca", "2g", 0, 0.5, 0.2429], ["Ni", "1a", 0, 0, 0], ["Ir", "1b", 0.5, 0.5, 0], ["Ir", "2g", 0, 0.5, 0.6354], ["Sn", "1c", 0.5, 0.5, 0.5], ["Sn", "1d", 0, 0, 0.5], ["Sn", "2g", 0, 0.5, 0.8743]], "relaxed_in": "r²SCAN", "starting_structure": "a calculated one from the Alexandria database"}, "ground_state": {"method": "r²SCAN", "program": "our DFT code", "energy_above_hull_meV_per_atom": 65, "magnetic_order": "ferromagnetic", "kind_of_order_is_decided_in_this_method": false}, "notes_on_the_results": {"notes": ["By Löwdin's projections in our DFT code, Ir1's d orbitals hold 8.26 electrons, and dxy + dx²−y² − (dxz + dyz)/2 − dz² is −0.18, with z along the axis of Vzz; Ir2's d orbitals hold 8.31 electrons, and dxy + dx²−y² − (dxz + dyz)/2 − dz² is +0.03, with z along the axis of Vzz. These counts move charge from anions to cations, so they compare only between sites with like neighbours, and to about 0.03 electron. A positive imbalance makes Vzz more positive, but uneven p orbitals, which aren't counted, often outweigh it.", "The gradient at Ir1 and Ir2 is less sure than the known error says.", "The gradient at Ni is less sure than the known error says. In our repeats of gradients over 0.3 × 10²¹ V/m² that passed our other checks, our DFT code's and VASP's sizes differed by over a quarter at 17 of 48 sites of Ni, against 4% of the sites of most other elements.", "At Ca, Ni, Sn1, Sn2 and Sn3, a coarser mesh of k-points may change the gradient by up to a quarter, or by 0.04 × 10²¹ V/m² where it is small.", "The remaining notes are on the crystal's structure and ground state.", "The magnetic order is undecided, since the lowest states are too close to rank with confidence. DFT often gives a metal weak moments that the real one lacks, so this one's may not be real."]}, "run_times": {"this_property": ["Our DFT code, r²SCAN single point with electric field gradients (10 atoms, 1,960 k-points, spin-polarised): 95 s on 16 vCPUs (Intel Xeon).", "Our DFT code, r²SCAN single point with electric field gradients on a coarser k-mesh as a check (10 atoms, 800 k-points, spin-polarised): 6.8 min on 4 vCPUs (Intel Xeon).", "Our DFT code, r²SCAN single point (10 atoms, 512 k-points, spin-polarised): 54 s on 16 vCPUs (AMD EPYC).", "Together these used 67 vCPU-minutes."]}}